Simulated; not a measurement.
{"formula": "Ba3Zr2S7", "space_group": "P4_2/mnm", "property": "relaxed structure and ground state", "method": {"name": "rev-vdW-DF2", "program": "VASP 6.6.1", "in_general": "The crystal is relaxed with density functional theory in VASP, a plane-wave PAW code, using rev-vdW-DF2, a nonlocal van der Waals functional, with spin. DFT starts from a learned potential's guess (PET-MAD or PET-OMat) where that lies near the starting structure, and from the starting structure too where the guess goes far. A few collinear magnetic orders are tried wherever a moment survives, and the relaxation keeps the starting symmetry unless such an order lowers it. All this is at 0 K, for perfectly ordered crystals, without zero-point energy, spin–orbit coupling or a Hubbard U. VASP gives the energies, forces and stresses, and our own optimiser moves the atoms and the cell, with the stress corrected for the finite cutoff."}, "structure": {"cell": {"a": 7.093, "c": 25.27}, "sites": [["Ba", "4f", 0.2454, 0.2454, 0], ["Ba", "8j", 0.2638, 0.2638, 0.1809], ["Zr", "8j", 0.2507, 0.2507, 0.4001], ["S", "4e", 0, 0, 0.1121], ["S", "4e", 0, 0, 0.4184], ["S", "4g", 0.2056, 0.7944, 0], ["S", "8h", 0, 0.5, 0.0953], ["S", "8j", 0.215, 0.215, 0.3014]], "relaxed_in": "rev-vdW-DF2", "starting_structure": "a measured one from the Crystallography Open Database", "before_relaxation": {"space_group": "P4_2/mnm", "cell": {"a": 7.057, "c": 25.371}, "sites": [["Ba", "4f", 0.2462, 0.2462, 0], ["Ba", "8j", 0.2605, 0.2605, 0.1815], ["Zr", "8j", 0.2503, 0.2503, 0.4002], ["S", "4e", 0, 0, 0.1089], ["S", "4e", 0, 0, 0.4159], ["S", "4g", 0.2141, 0.7859, 0], ["S", "8h", 0, 0.5, 0.0955], ["S", "8j", 0.2218, 0.2218, 0.302]]}}, "values": {"volume_Å3_per_atom": 26.49, "density_g_per_cm3": 4.28, "formation_energy_eV_per_atom": -2.018, "band_gap_eV": 0.8, "least_direct_gap_eV": 0.92, "magnetic_order": "none"}, "measured": ["Measured at 153 K: a = 7.057 Å and c = 25.371 Å (Hung et al., Acta Crystallographica C, 1997; COD 2006288). The relaxed volume is 0.6% larger. In the measured cell, the relaxed fractional coordinates put every atom within 0.09 Å of its measured place."], "notes_on_the_results": {"notes": ["Relaxed Ba₃Zr₂S₇: space group P4_2/mnm, 48 atoms in the primitive cell, 26.49 Å³ per atom, 4.28 g/cm³", "Neighbours: Ba1 has 12 S at 3.21 to 3.90 Å [BaS₁₂ cuboctahedron]. Ba2 has 9 S (7 at 3.08 to 3.45 and 2 at 3.92 Å). Zr has 6 S (2 at 2.51, 2 at 2.52 and 2 at 2.56 Å) [ZrS₆ octahedron]. S1 and S3 have 2 Zr at 2.52 to 2.56 Å (160 to 166° apart) and 4 Ba (2 at 3.17 to 3.21 and 2 at 3.75 to 3.90 Å). S2 and S4 have 2 Zr at 2.51 to 2.56 Å (159 to 175° apart) and 4 Ba at 3.28 to 3.48 Å. S5 has 1 Zr at 2.52 Å and 5 Ba (1 at 3.08, 2 at 3.24 and 2 at 3.92 Å).", "Formation energy: −2.018 eV per atom, from bcc Ba (space group Im-3m), hcp Zr (space group P6_3/mmc) and orthorhombic S₈ (space group Fddd).", "Magnetism: no moments survive from a start with parallel spins.", "Band gap (rev-vdW-DF2): 0.80 eV, indirect, from M to Γ. The least direct gap is 0.92 eV, at Γ."]}, "run_times": {"this_calculation": ["The learned potential PET-MAD, first guess at the structure, which DFT may not use (48 atoms): 22 s on 4 vCPUs (AMD EPYC).", "VASP, rev-vdW-DF2 single point, 3 runs (48 atoms): from 6.5 min (18 k-points) to 17 min (64 k-points) on 32 vCPUs (AMD EPYC), summing to 30 min.", "The learned potential PET-OMat, finite-difference Hessian to precondition DFT's relaxation (48 atoms): 10 s on 4 vCPUs (AMD EPYC).", "VASP, rev-vdW-DF2 relaxation (48 atoms, 16 k-points, 5 steps): 24 min on 32 vCPUs (AMD EPYC).", "VASP, rev-vdW-DF2 single point with band energies (48 atoms, 18 k-points, bands at 30 k-points): 19 min on 32 vCPUs (AMD EPYC).", "Together these used 39 vCPU-hours."]}}